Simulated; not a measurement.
{"series": "The residual resistivity of amorphous W–N–O with about 25 at.% O", "what_changes": "the share of N, in place of W", "about": "These values are gathered from the members' own records, and the series may have further members that aren't given here. A pair of members is compared in the methods that have both. The methods disagree on it if two put it in opposite orders, each by more than any stated margin, and it's otherwise too close to tell if one is within that margin. Signs are counted likewise. A percentage is null where the mean size is within the margin. Agreement between methods doesn't show that they're right.", "quantities": [{"quantity": "the residual resistivity, in µΩ·cm", "methods_and_checks": ["The Kubo–Greenwood formula on plane-wave DFT in VASP, with our own extrapolation from an added scattering rate η to none, in three glasses of about 140 atoms that a learned potential quenched, with their atoms at rest after relaxations by a learned potential and then PBEsol. The cells' scatter leaves a value unsure by several per cent or more, in all the methods alike, so close members' order is unsure. We haven't tested the size of the glass's cell, or the speed of its quench. This method missed its lab check on glasses. r²SCAN (or PBEsol, for one with moments) was off by a factor of 1.5 on average, where our limit for passing is 1.35, against the measured resistivities of 14 amorphous alloys of transition metals with Si, Al or N. It was too low for 12 of them, and sevenfold too low for the richest in Si. It also put two of Ti with Si in the wrong order, among three pairs that differ only in composition. All were of two elements, only one had N, and none had Cu, Ru, Rh, Ir, B, C, O or two transition metals."], "members": [{"member": "15.0 at.% N", "note": "Its elements have begun to part, on the scale of the whole cell, so the value may depend on the cell's size.", "r²SCAN": 282.0, "PBEsol": 259.0, "LDA": 256.0}, {"member": "30.0 at.% N", "note": "Above about 300 µΩ·cm, localisation and the functionals' too small gaps matter, so the true value may be far higher. A relaxation stopped early, with forces of up to 0.18 eV/Å and pressures of up to 0.0 GPa.", "r²SCAN": 403.0, "PBEsol": 359.0, "LDA": 355.0}], "agreement": {"margin": 10.0, "all methods": {"on_each_member's_sign": {"agree": 2, "disagree": 0}, "on_each_pair's_order": {"agree": 1, "disagree": 0}}, "PBEsol against r²SCAN": {"on_each_member's_sign": {"agree": 2, "disagree": 0}, "on_each_pair's_order": {"agree": 1, "disagree": 0}, "mean_difference": -33.5, "mean_absolute_difference_as_percent_of_the_mean_size": 9.8, "mean_absolute_difference_in_changes_between_members_as_percent_of_their_mean_size": 17.4}, "LDA against r²SCAN": {"on_each_member's_sign": {"agree": 2, "disagree": 0}, "on_each_pair's_order": {"agree": 1, "disagree": 0}, "mean_difference": -37.0, "mean_absolute_difference_as_percent_of_the_mean_size": 10.8, "mean_absolute_difference_in_changes_between_members_as_percent_of_their_mean_size": 18.2}}}]}